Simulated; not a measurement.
{"formula": "TiWC", "space_group": "P2_1/c", "property": "Bader charges", "method": {"name": "r²SCAN, with Bader's analysis of the density", "program": "our DFT code", "known_error": "In our tests on over 100 crystals, our DFT code's and VASP's mean charges of an element differed by 0.01 e in the median, and by about 0.3 e at most, in perchlorates, where our DFT code's match a calculation with all the electrons."}, "notes": ["A Bader charge is not an oxidation state: in a salt it's usually smaller, and in an alloy it also counts how the atoms share the space.", "Our own script averages the atoms' charges, and gives any maximum of the density on a bond between two like atoms of a non-metal or metalloid to those atoms.", "Electrons between the atoms, as in an electride, count as an atom's unless the density has a maximum there.", "The values leave out spin–orbit coupling."], "structure": {"cell": {"a": 4.754, "b": 6.023, "c": 5.237, "beta": 90.5}, "sites": [["Ti", "4e", 0.2421, 0.1258, 0.0831], ["W", "4e", 0.2512, 0.6231, 0.0821], ["C", "4e", 0.4992, 0.1259, 0.7497]], "relaxed_in": "r²SCAN", "starting_structure": "a calculated one from the Alexandria database"}, "values": {"mean_charges_e": {"Ti": 1.45, "W": 0.33, "C": -1.79}, "mean_basin_volumes_Å3": {"Ti": 9.4, "W": 17.5, "C": 10.5}}, "ground_state": {"method": "r²SCAN", "program": "our DFT code", "energy_above_hull_meV_per_atom": 140, "magnetic_order": "none"}, "run_times": {"this_property": ["Our DFT code, r²SCAN single point with Bader charges (12 atoms, 588 k-points): 30 s on 16 vCPUs (Intel Xeon)."]}}